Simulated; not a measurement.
{"formula": "KNH2", "space_group": "P2_1/m", "property": "relaxed structure and formation energy", "method": {"name": "r²SCAN+rVV10", "program": "dft", "known_error": "On layered crystals in our tests, it missed measured formation enthalpies by 0.08 eV per atom and volumes by 1.9% on average. Its competing phases and elements may have used one too. Put on one zero, their energies agreed within 0.13 meV per atom in nine of ten, but about one magnetic run in fifty ended in another state."}, "notes": ["A learned potential took the relaxation's first steps, and DFT finished it. No distortion of lower symmetry was looked for, except any that an order of spins or orbitals brings, so the crystal may be unstable against one.", "The hull is built from a list of measured and predicted phases of these elements, in the same method. Most of those were relaxed by a learned potential and then loosely by DFT, which in a few left the potential's cell as it was.", "The formation energy leaves out zero-point energy, which matters with so much hydrogen, and in our tests those of compounds rich in N–H bonds lay 0.06 to 0.19 eV per atom below their measured enthalpies.", "The formation energy is relative to bcc K, N₂ molecules and H₂ molecules.", "The gap in r²SCAN+rVV10 is typically 20 to 30% too narrow, by our tests."], "structure": {"cell": {"a": 4.508, "b": 3.71, "c": 6.1, "beta": 95.49}, "sites": [["K", "2e", 0.2229, 0.25, 0.3088], ["N", "2e", 0.275, 0.25, 0.7665], ["H", "4f", 0.3028, 0.0377, 0.874]], "relaxed_in": "r²SCAN+rVV10", "before_relaxation": {"source": "a measured one from the Crystallography Open Database", "space_group": "P2_1/m", "cell": {"a": 4.586, "b": 3.904, "c": 6.223, "beta": 95.8}, "sites": [["K", "2e", 0.228, 0.25, 0.295], ["N", "2e", 0.289, 0.25, 0.778], ["H", "4f", 0.29, 0.04, 0.88]]}}, "values": {"formation_energy_eV_per_atom": -0.453, "energy_above_hull_meV_per_atom": 0, "cohesive_energy_eV_per_atom": 3.05, "band_gap_eV": 2.74, "gap_is_direct": true, "least_direct_gap_eV": 2.74, "density_g_per_cm3": 1.8, "volume_Å3_per_atom": 12.69, "magnetic_order": "none", "dimensions_of_bonding": 2, "is_polar": false, "nearest_neighbours_Å": {"N–H": 1.02, "K–N": 2.78}, "neighbours": {"K": "6 N at 2.78 to 3.34 Å [KN₆ octahedron, uneven bonds, angles 74 to 99°]", "N": "2 H at 1.02 Å (100° apart) and 6 K at 2.78 to 3.34 Å", "H": "1 N at 1.02 Å, facing 1 N at 2.96 Å (N–H···N 141°, beyond van der Waals contact)"}, "shortest_distances_of_other_pairs_Å": {"K–K": 3.71}, "lowest_mixture_of_other_formulas": [{"formula": "K(NH3)2NH2", "space_group": "C222_1", "share_of_atoms": 0.529, "formation_energy_eV_per_atom": -0.402, "structure_is_from": "the Materials Project"}, {"formula": "KH", "space_group": "Fm-3m", "share_of_atoms": 0.294, "formation_energy_eV_per_atom": -0.309, "structure_is_from": "the Materials Project"}, {"formula": "KN2", "space_group": "Immm", "share_of_atoms": 0.176, "formation_energy_eV_per_atom": -0.264, "structure_is_from": "Alexandria"}], "energy_above_that_mixture_meV_per_atom": -102}, "measured": ["Measured at an unlisted temperature: a = 4.586 Å, b = 3.904 Å, c = 6.223 Å and β = 95.80° (Juza et al., Zeitschrift für anorganische und allgemeine Chemie 338, 171, 1965; COD 1537494). The relaxed volume is 8.4% smaller. In the measured cell, the relaxed fractional coordinates put every atom within 0.10 Å of its measured place.", "The measured enthalpy of formation is −0.334 eV per atom, at 298 K, from a table of recommended values, taken here to be of the form with space group P2_1/m (assessed by Wagman et al., NBS Technical Note 270-8, 1981).", "A measured enthalpy of formation is usually for about 298 K, and from the elements in their standard states. It includes zero-point motion and the heat that the compound and its elements take up from 0 K, which a calculated formation energy leaves out.", "Measured: density 1.62 g/cm³.", "Measured: density 1.64 g/cm³ (298 K).", "Measured: formation enthalpy -28.25 kcal/mol (298 K).", "Measured: formation enthalpy -128.9 kJ/mol (single crystal, 298 K).", "Measured: volume 13.86 Å³/atom (diffraction)."], "notes_on_the_results": {"notes": ["Its volume ends 8% smaller than in the measured structure from which it began. The calculation leaves out thermal and zero-point expansion.", "The strongest bonds, judged by their lengths, form layers, and the shortest contact between those is H–H at 2.25 Å. Between atoms other than H it is K–N at 3.34 Å.", "Learned potentials relaxed some other structures of this formula and put them higher, and DFT didn't calculate them, so one may still be lower. The nearest is in space group Fddd, and is estimated to lie about 30 meV per atom higher.", "The relaxed crystal is itself among the listed phases, one from the Materials Project, and the Materials Project or the COD lists a sample in its space group.", "No moments survive from a start with parallel spins.", "The band gap is direct, at Γ. The valence bands are as high at the zone-boundary point k = (0, 0, 0.5), to within 0.01 eV. Here k is in the reciprocal axes of the conventional cell."]}, "run_times": {"relaxation_and_ground_state": ["r²SCAN+rVV10 single point, 2 runs (8 atoms): 8 s (90 k-points, spin-polarised) and 9 s (350 k-points) on 4 vCPUs (AMD EPYC).", "r²SCAN+rVV10 relaxation (8 atoms, 90 k-points, 9 steps): 12 s on 4 vCPUs (AMD EPYC).", "r²SCAN+rVV10 single point with band energies (8 atoms, 90 k-points, bands at 180 k-points): 5 s on 16 vCPUs (AMD EPYC).", "r²SCAN+rVV10 single point with band energies (8 atoms, 90 k-points, bands at 20 k-points): 6 s on 4 vCPUs (AMD EPYC).", "Together these used 3.7 vCPU-minutes."]}}